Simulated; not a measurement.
{"material": "Pm-3m ScPd₃(100) on Pnnm CuSe₂(101)", "family": "joints between two conductors", "design": {"substrate": "CuSe2", "film": "ScPd3", "fit": 1}, "method": "One abrupt interface between two stoichiometric slabs in vacuum, at 0 K, with the film strained to the substrate. Indices are on the axes of each space group's standard setting. Each crystal was relaxed beforehand in r²SCAN+rVV10 in VASP. The learned potential PET-MAD ranked its faces and endings, and with D3 chose the arrangement, and but for magnetic metals and some other magnets set the film's thinning and inner displacements and each slab's far face, which DFT holds as they are. r²SCAN+rVV10 in our DFT code (PAW, 480 eV, dipole correction) relaxed up to 6 Å on each side of the interface, and the same atoms of each slab alone, for up to three pairs of endings. The values are those of the pair with the highest work of separation less the cost of its two cuts, which is the potential's less what the bare slabs gain in DFT.", "check_against_measurements": {"summary": "The works were compared with published values for 30 pairs. The 6 pairs of solid elements, whose values rest on estimated surface energies, were 0.27 J/m² off (root mean square), but the 24 of a metal on a carbide, nitride or boride, mostly measured as liquid drops and then raised by 28% (the median by which the solid metals' calculated surface energies exceed their liquids' measured surface tensions), were 1.3 J/m² too high on average, and their differences hardly beat predicting none (1.15 against 1.26 J/m²). The work functions of 41 faces, nearly all of elements, were 0.31 eV off, and 0.11 eV too low on average. Works between other compounds, and the distance, are unchecked. About a fifth of the library was added after this comparison: most of its magnets, ordered alloys and semimetals, every crystal of over 24 atoms, and those with Pr, Nd or a noble gas.", "properties": {"work of separation": {"bar": "missed, with an error in a change of 1.18 J/m², against a bar of 0.45 and 1.44 for predicting no change", "least_change_taken_as_resolved": "1.45 J/m²"}, "contact potential": {"bar": "missed, with an error in a change of 0.41 eV, against a bar of 0.30 and 0.82 for predicting no change", "least_change_taken_as_resolved": "0.45 eV"}}}, "warnings": ["Nothing tests how far the two crystals would react in time, or whether this interface could be grown. Other faces, endings or oxygen contents can give very different values."], "caution": "Some of these results are doubtful; see the notes after them.", "substrate": {"formula": "CuSe2", "space_group": "Pnnm", "lattice_lengths_A": [5.006, 6.195, 3.737], "face": "(101)", "cells_in_the_ending": 1, "outer_planes_before_relaxing": "Se₂, Cu₂ at 0.6 Å, Se₂ at 1.1 Å, Se₂ at 3.0 Å", "on_the_relaxed_bare_face": "each element's outermost atom lies at a depth of 0.0 Å for Se and 0.7 Å for Cu", "bare_work_function_eV": 5.25}, "film": {"formula": "ScPd3", "space_group": "Pm-3m", "lattice_lengths_A": [3.966, 3.966, 3.966], "face": "(100)", "cells_in_the_ending": 1, "outer_planes_before_relaxing": "ScPd, Pd₂ at 2.0 Å", "on_the_relaxed_bare_face": "each element's outermost atom lies at a depth of 0.0 Å for Pd and 0.1 Å for Sc", "note": "The lattice lengths are the unstrained crystal's, and the bare levels the strained film's.", "bare_work_function_eV": 4.18}, "fit": "5 cells of ScPd₃(100) on 2 of CuSe₂(101), with [02-1] along [1-1-1], in 77.4 Å² and 108 atoms; the film is strained by −0.4% and −1.2% in the plane and +1.0% along its normal", "values": {"work_of_separation_J_per_m2": 2.5, "shortest_distance_across_A": 2.42, "contact_potential_eV": -1.06}, "standard_errors": {}, "definitions": {"work_of_separation_J_per_m2": "The energy to part the interface into two relaxed slabs, with the film still strained.", "shortest_distance_across_A": "The shortest distance between an atom of the substrate and one of the film.", "contact_potential_eV": "The film's work function less the substrate's, on the bare faces that join."}, "search": ["the learned potential PET-MAD, with D3's dispersion, relaxed 32 placings of 2 pairs of endings, and has a work of separation of 2.83 J/m² for this one", "CuSe₂ ends, before relaxing and in one cell of its face, in Se₂, Cu₂ at 0.6 Å, Se₂ at 1.1 Å, Se₂ at 3.0 Å", "ScPd₃ ends, before relaxing and in one cell of its face, in ScPd, Pd₂ at 2.0 Å"], "other_endings": ["in the same DFT with ScPd₃ ending in Pd₂, ScPd at 2.0 Å, which ranks 0.51 J/m² behind: contact potential −0.49 eV and work of separation 1.98 J/m², with a bare work function of 4.75 eV for ScPd₃ and Pd–Se nearest across (its joined cell's furthest atom, of Cu, moved 0.69 Å)"], "bonding": "shortest distance across 2.42 Å (Pd–Se, the film's atom first); contacts within 1.17 times their covalent radii and 0.7 Å of both atoms' shortest: Pd–Se 11.6 per nm² at 2.42–2.70 Å, Sc–Se 19.4 per nm² at 2.50–2.95 Å, Sc–Cu 2.6 per nm² at 2.86–2.98 Å", "structure": {"cell_A": [[6.195, 6.247, 0.0], [-6.195, 6.247, 0.0], [0.0, 0.0, 35.84]], "symbols": "Se Se Cu Cu Se Se Se Se Cu Cu Se Se Se Se Cu Cu Se Se Se Se Cu Cu Se Se Se Se Cu Cu Se Se Se Se Cu Cu Se Se Se Se Cu Cu Se Se Se Se Cu Cu Se Se Pd Pd Sc Pd Pd Pd Sc Pd Pd Pd Sc Pd Pd Pd Sc Pd Pd Pd Sc Pd Pd Pd Sc Pd Pd Pd Sc Pd Pd Pd Sc Pd Pd Pd Sc Pd Pd Pd Sc Pd Pd Pd Sc Pd Pd Pd Sc Pd Pd Pd Sc Pd Pd Pd Sc Pd Pd Pd Sc Pd", "substrate_atoms": 48, "positions_from_the_learned_potential_A": [[2.35, 5.9, 6.61], [0.74, 2.77, 6.6], [0.12, 0.47, 7.37], [2.97, 3.6, 7.38], [-2.35, 7.44, 7.61], [-0.75, 10.56, 7.61], [2.35, 3.69, 9.74], [-5.45, 6.81, 9.74], [-0.05, 4.45, 10.14], [-3.05, 7.58, 10.15], [3.83, 5.2, 10.76], [-0.73, 8.32, 10.76], [-3.74, 7.61, 12.7], [0.69, 4.56, 12.59], [0.12, 2.17, 13.18], [3.08, 5.36, 13.08], [-2.29, 9.1, 13.83], [5.55, 6.06, 13.89], [2.59, 5.61, 15.39], [0.43, 2.42, 15.64], [-5.78, 6.34, 16.09], [2.64, 3.25, 15.8], [-2.75, 8.63, 17.9], [4.98, 5.61, 17.79], [-3.84, 5.9, 6.61], [0.74, 9.02, 6.6], [0.12, 6.72, 7.37], [-3.22, 3.6, 7.38], [3.84, 7.44, 7.61], [-0.75, 4.31, 7.61], [2.35, 9.94, 9.74], [0.75, 6.81, 9.74], [-0.05, 10.69, 10.14], [3.14, 7.58, 10.15], [-2.37, 5.2, 10.76], [-0.73, 2.07, 10.76], [2.33, 7.83, 12.68], [0.73, 10.78, 12.79], [-0.02, 8.37, 13.12], [-3.11, 5.28, 13.13], [-2.54, 3.08, 13.96], [-0.74, 6.08, 13.76], [-3.7, 5.6, 16.99], [0.65, 8.65, 17.1], [0.47, 6.63, 15.69], [2.53, 9.66, 15.98], [-2.24, 2.32, 17.72], [-0.31, 5.27, 17.54], [-2.52, 8.28, 29.24], [-5.0, 7.03, 29.24], [1.82, 2.66, 27.36], [-3.14, 6.41, 27.29], [-2.52, 8.28, 25.31], [-5.0, 7.03, 25.31], [1.81, 2.63, 23.34], [-3.14, 6.4, 23.31], [-2.55, 8.31, 21.32], [-5.05, 7.03, 21.34], [0.87, 2.79, 18.15], [-3.32, 6.62, 19.34], [1.2, 7.03, 29.24], [-1.28, 5.78, 29.24], [-0.66, 7.66, 27.36], [0.58, 5.16, 27.29], [1.2, 7.03, 25.31], [-1.28, 5.78, 25.31], [-0.67, 7.68, 23.32], [0.52, 5.14, 23.35], [1.23, 7.05, 21.49], [-1.28, 5.84, 21.34], [-0.65, 7.58, 19.21], [0.9, 5.18, 19.64], [-3.76, 4.54, 29.24], [-0.04, 9.53, 29.24], [0.58, 11.41, 27.36], [1.82, 8.91, 27.29], [-3.76, 4.53, 25.31], [-0.04, 9.53, 25.31], [0.58, 11.43, 23.32], [1.81, 8.98, 23.33], [-3.79, 4.57, 21.24], [-0.01, 9.49, 21.22], [0.86, 10.96, 18.9], [1.99, 8.62, 19.4], [-0.04, 3.29, 29.24], [3.68, 8.28, 29.24], [-1.9, 3.91, 27.36], [-0.66, 1.41, 27.29], [-0.04, 3.28, 25.31], [3.68, 8.28, 25.31], [-1.9, 3.89, 23.29], [-0.66, 1.43, 23.34], [-0.04, 3.24, 21.26], [3.69, 8.29, 21.41], [-1.92, 4.25, 19.36], [-0.77, 1.23, 19.43], [4.92, 5.79, 29.24], [2.44, 4.54, 29.24], [3.06, 6.41, 27.36], [-1.9, 10.16, 27.29], [4.92, 5.78, 25.31], [2.44, 4.53, 25.31], [3.08, 6.41, 23.38], [-1.84, 10.11, 23.35], [4.93, 5.74, 21.42], [2.46, 4.53, 21.56], [2.44, 6.37, 17.78], [-2.09, 10.31, 19.5]], "relaxed_positions_A": [[2.35, 5.9, 6.61], [0.74, 2.77, 6.6], [0.12, 0.47, 7.37], [2.97, 3.6, 7.38], [-2.35, 7.44, 7.61], [-0.75, 10.56, 7.61], [2.35, 3.69, 9.74], [-5.45, 6.81, 9.74], [-0.05, 4.45, 10.14], [-3.05, 7.58, 10.15], [3.83, 5.2, 10.76], [-0.73, 8.32, 10.76], [-3.76, 7.61, 12.7], [0.67, 4.52, 12.58], [0.09, 2.16, 13.2], [3.15, 5.34, 13.08], [-2.3, 9.12, 13.78], [5.55, 6.08, 13.9], [2.48, 5.54, 15.36], [0.41, 2.39, 15.7], [-5.83, 6.3, 16.13], [2.63, 3.19, 15.8], [-2.69, 8.61, 17.86], [4.88, 5.63, 17.83], [-3.84, 5.9, 6.61], [0.74, 9.02, 6.6], [0.12, 6.72, 7.37], [-3.22, 3.6, 7.38], [3.84, 7.44, 7.61], [-0.75, 4.31, 7.61], [2.35, 9.94, 9.74], [0.75, 6.81, 9.74], [-0.05, 10.69, 10.14], [3.14, 7.58, 10.15], [-2.37, 5.2, 10.76], [-0.73, 2.07, 10.76], [2.31, 7.78, 12.67], [0.72, 10.77, 12.8], [-0.03, 8.35, 13.14], [-3.13, 5.24, 13.13], [-2.52, 3.03, 13.92], [-0.78, 6.06, 13.7], [-3.82, 5.53, 17.11], [0.66, 8.61, 17.03], [0.35, 6.6, 15.65], [2.55, 9.67, 15.93], [-2.27, 2.35, 17.71], [-0.31, 5.24, 17.57], [-2.47, 8.31, 29.24], [-4.95, 7.06, 29.24], [1.87, 2.69, 27.36], [-3.09, 6.44, 27.29], [-2.47, 8.31, 25.31], [-4.95, 7.06, 25.31], [1.86, 2.67, 23.37], [-3.1, 6.43, 23.32], [-2.5, 8.31, 21.33], [-5.0, 7.05, 21.31], [0.92, 2.77, 18.21], [-3.22, 6.64, 19.33], [1.25, 7.06, 29.24], [-1.23, 5.81, 29.24], [-0.61, 7.69, 27.36], [0.63, 5.19, 27.29], [1.25, 7.06, 25.31], [-1.23, 5.81, 25.31], [-0.61, 7.7, 23.35], [0.58, 5.17, 23.34], [1.29, 7.09, 21.45], [-1.21, 5.87, 21.34], [-0.58, 7.63, 19.29], [0.98, 5.22, 19.62], [-3.71, 4.56, 29.24], [0.01, 9.56, 29.24], [0.63, 11.43, 27.36], [1.87, 8.94, 27.29], [-3.71, 4.56, 25.31], [0.01, 9.56, 25.31], [0.61, 11.46, 23.33], [1.86, 8.99, 23.33], [-3.72, 4.61, 21.3], [0.04, 9.51, 21.27], [0.76, 11.22, 19.24], [1.97, 8.77, 19.38], [0.01, 3.31, 29.24], [3.73, 8.31, 29.24], [-1.85, 3.94, 27.36], [-0.61, 1.44, 27.29], [0.01, 3.31, 25.31], [3.73, 8.31, 25.31], [-1.84, 3.92, 23.32], [-0.61, 1.45, 23.32], [0.03, 3.26, 21.24], [3.72, 8.35, 21.39], [-1.86, 4.2, 19.47], [-0.8, 1.27, 19.41], [4.97, 5.81, 29.24], [2.49, 4.56, 29.24], [3.11, 6.44, 27.36], [-1.85, 10.19, 27.29], [4.97, 5.81, 25.31], [2.49, 4.56, 25.31], [3.12, 6.44, 23.4], [-1.8, 10.14, 23.35], [4.96, 5.77, 21.4], [2.51, 4.55, 21.55], [2.36, 6.47, 17.68], [-2.01, 10.25, 19.53]], "largest_force_eV_per_A": 0.043}, "notes_on_the_results": {"warnings": ["The joined cell has rearranged, moving an atom of Se in CuSe₂ by 2.2 Å and an atom of Sc in ScPd₃ by 1.8 Å, and another search could end elsewhere.", "The crystals have begun to react or mix, and the values include that. These atoms have lost at least half of their shortest bonds to their own crystal, and are bonded to the other: 1 Se of CuSe₂ (from Se to Pd), 5 Se of CuSe₂ (from Cu to Pd) and 2 Sc of ScPd₃ (from Pd to Se)."]}, "run_times": ["structure search with the learned potential PET-MAD and D3 (108 atoms): 270 s on 16 vCPUs (AMD EPYC).", "r²SCAN+rVV10 relaxation of a slab in our DFT code, 5 runs (48 to 108 atoms): 32 to 316 s each on 16 vCPUs (AMD EPYC).", "r²SCAN+rVV10 single point of a slab in our DFT code, 5 runs (48 to 108 atoms): 30 to 281 s each on 16 vCPUs (AMD EPYC)."]}